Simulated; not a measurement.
{"series": "Hf0.5Zr0.5O2 with 1 Ba on cation sites and 1 anion vacancy, in a cell of 32 formula units, as a (001) film", "what_changes": "the strain", "about": "These values are gathered from the members' own records, and the series may have further members that aren't given here. A pair of members is compared in the methods that have both. The methods disagree on it if two put it in opposite orders, each by more than any stated margin, and it's otherwise too close to tell if one is within that margin. Signs are counted likewise. A percentage is null where the mean size is within the margin. Agreement between methods doesn't show that they're right.", "quantities": [{"quantity": "the monoclinic (P2₁/c) phase's energy over that of the polar phase in the film's named orientation, in meV per formula unit", "methods_and_checks": ["DFT, from structures that the learned potential PET-MAD proposed. Each semilocal functional has its own relaxations, and any other method is a single point on those of r²SCAN+rVV10. A film is a bulk cell, strained from its own composition's stress-free polar phase. This phase takes its lowest orientation on that plane in r²SCAN+rVV10, while the polar one that it's set against isn't turned. The other methods mostly keep that orientation, which needn't be their lowest. The nearest checks against measurements follow, for r²SCAN+rVV10. The tetragonal phase's energy over the monoclinic's at 0 K, against the heats of that change in hot HfO2 and ZrO2: 28% too high on 2 values (mark 30%); the change is 98% off. This missed our marks. Whether the dopants with which one lab found a high remanent polarisation (Y, La, Sr, Ba, Nd, Sm and Er) favour polar over monoclinic HfO2, at 6.25%, more than those with a low one (Al, Ga, In, Mg, Co and Ni): 42 of 42 pairs go the right way. This met our marks. The order within either group wasn't tested. Which way HfO2's phases move with more Y, Sr, Ba, Mg or Ce, against experiment: 5 of 6 go the right way. This met our marks. The wrong one is Mg's."], "members": [{"member": "-3%", "r²SCAN+rVV10": -16.2, "r²SCAN": -30.8, "PBEsol": -29.7, "LDA": -17.0, "HSE06": -36.7}, {"member": "-2%", "r²SCAN+rVV10": -15.4, "r²SCAN": -29.6, "PBEsol": -29.4, "LDA": -17.1, "HSE06": -35.9}, {"member": "-1%", "r²SCAN+rVV10": -16.6, "r²SCAN": -30.3, "PBEsol": -31.1, "LDA": -19.5, "HSE06": -37.0}, {"member": "0%", "r²SCAN+rVV10": -19.4, "r²SCAN": -32.2, "PBEsol": -34.3, "LDA": -23.5, "HSE06": -39.4}, {"member": "1%", "r²SCAN+rVV10": -22.9, "r²SCAN": -34.6, "PBEsol": -38.4, "LDA": -28.8, "HSE06": -42.4}, {"member": "2%", "r²SCAN+rVV10": -47.8, "r²SCAN": -63.8, "PBEsol": -64.2, "LDA": -53.3, "HSE06": -73.4}, {"member": "3%", "note": "The polar phase isn't kept in r²SCAN.", "r²SCAN+rVV10": -81.0, "PBEsol": -96.4, "LDA": -89.4, "HSE06": -102.2}], "agreement": {"margin": 2.0, "all methods": {"on_each_member's_sign": {"agree": 7, "disagree": 0}, "on_each_pair's_order": {"agree": 16, "disagree": 0, "too_close_to_tell": 5}}, "PBEsol against r²SCAN+rVV10": {"on_each_member's_sign": {"agree": 7, "disagree": 0}, "on_each_pair's_order": {"agree": 18, "disagree": 0, "too_close_to_tell": 3}, "mean_difference": -14.9, "mean_absolute_difference_as_percent_of_the_mean_size": 47.5, "mean_absolute_difference_in_changes_between_members_as_percent_of_their_mean_size": 4.7}, "LDA against r²SCAN+rVV10": {"on_each_member's_sign": {"agree": 7, "disagree": 0}, "on_each_pair's_order": {"agree": 18, "disagree": 0, "too_close_to_tell": 3}, "mean_difference": -4.19, "mean_absolute_difference_as_percent_of_the_mean_size": 13.4, "mean_absolute_difference_in_changes_between_members_as_percent_of_their_mean_size": 12.7}, "HSE06 against r²SCAN+rVV10": {"on_each_member's_sign": {"agree": 7, "disagree": 0}, "on_each_pair's_order": {"agree": 18, "disagree": 0, "too_close_to_tell": 3}, "mean_difference": -21.1, "mean_absolute_difference_as_percent_of_the_mean_size": 67.4, "mean_absolute_difference_in_changes_between_members_as_percent_of_their_mean_size": 7.8}, "r²SCAN against r²SCAN+rVV10": {"on_each_member's_sign": {"agree": 6, "disagree": 0}, "on_each_pair's_order": {"agree": 10, "disagree": 0, "too_close_to_tell": 5}, "mean_difference": -13.8, "mean_absolute_difference_as_percent_of_the_mean_size": 60.0, "mean_absolute_difference_in_changes_between_members_as_percent_of_their_mean_size": 14.8}}}, {"quantity": "the tetragonal (P4₂/nmc) phase's energy over that of the polar phase in the film's named orientation, in meV per formula unit", "methods_and_checks": ["DFT, from structures that the learned potential PET-MAD proposed. Each semilocal functional has its own relaxations, and any other method is a single point on those of r²SCAN+rVV10. A film is a bulk cell, strained from its own composition's stress-free polar phase. This phase takes its lowest orientation on that plane in r²SCAN+rVV10, while the polar one that it's set against isn't turned. The other methods mostly keep that orientation, which needn't be their lowest. The nearest checks against measurements follow, for r²SCAN+rVV10. The tetragonal phase's energy over the monoclinic's at 0 K, against the heats of that change in hot HfO2 and ZrO2: 28% too high on 2 values (mark 30%); the change is 98% off. This missed our marks. Whether the dopants with which one lab found a high remanent polarisation (Y, La, Sr, Ba, Nd, Sm and Er) favour polar over monoclinic HfO2, at 6.25%, more than those with a low one (Al, Ga, In, Mg, Co and Ni): 42 of 42 pairs go the right way. This met our marks. The order within either group wasn't tested. Which way HfO2's phases move with more Y, Sr, Ba, Mg or Ce, against experiment: 5 of 6 go the right way. This met our marks. The wrong one is Mg's."], "members": [{"member": "-3%", "note": "Its own record lists a doubt. The cell that is listed as tetragonal is so only on average. It has distorted with the cell's own period, and only 44% of the Hf and Zr that could have eight bonds keep them. An undistorted tetragonal phase would lie higher.", "r²SCAN+rVV10": 20.5, "r²SCAN": 18.5, "PBEsol": 13.4, "LDA": 9.1, "HSE06": 9.4}, {"member": "-2%", "note": "Its own record lists a doubt. The cell that is listed as tetragonal is so only on average. It has distorted with the cell's own period, and only 52% of the Hf and Zr that could have eight bonds keep them. An undistorted tetragonal phase would lie higher.", "r²SCAN+rVV10": 42.2, "r²SCAN": 43.7, "PBEsol": 35.0, "LDA": 25.0, "HSE06": 36.8}, {"member": "-1%", "note": "Its own record lists a doubt. The cell that is listed as tetragonal is so only on average. It has distorted with the cell's own period, and only 52% of the Hf and Zr that could have eight bonds keep them. An undistorted tetragonal phase would lie higher.", "r²SCAN": 54.1, "PBEsol": 46.3, "LDA": 38.0, "HSE06": 49.2}, {"member": "0%", "note": "Its own record lists a doubt. The cell that is listed as tetragonal is so only on average. It has distorted with the cell's own period, and only 41% of the Hf and Zr that could have eight bonds keep them. An undistorted tetragonal phase would lie higher.", "r²SCAN": 59.0, "PBEsol": 52.9, "LDA": 48.2, "HSE06": 55.0}, {"member": "1%", "note": "Its own record lists a doubt. The cell that is listed as tetragonal is so only on average. It has distorted with the cell's own period, and only 41% of the Hf and Zr that could have eight bonds keep them. An undistorted tetragonal phase would lie higher.", "r²SCAN": 57.4, "PBEsol": 54.4, "LDA": 54.7, "HSE06": 54.2}, {"member": "2%", "note": "Its own record lists a doubt. The cell that is listed as tetragonal is so only on average. It has distorted with the cell's own period, and only 29% of the Hf and Zr that could have eight bonds keep them. An undistorted tetragonal phase would lie higher.", "r²SCAN+rVV10": 57.8, "r²SCAN": 51.3, "PBEsol": 50.1, "LDA": 55.6, "HSE06": 47.4}, {"member": "3%", "note": "The polar phase isn't kept in r²SCAN. Its own record lists a doubt. The cell that is listed as tetragonal is so only on average. It has distorted with the cell's own period, and only 18% of the Hf and Zr that could have eight bonds keep them. An undistorted tetragonal phase would lie higher.", "r²SCAN+rVV10": 50.5, "PBEsol": 41.3, "LDA": 49.7, "HSE06": 39.3}]}, {"quantity": "the best-oriented polar phase's energy over that of the polar phase in the film's named orientation, in meV per formula unit", "methods_and_checks": ["DFT, from structures that the learned potential PET-MAD proposed. Each semilocal functional has its own relaxations, and any other method is a single point on those of r²SCAN+rVV10. A film is a bulk cell, strained from its own composition's stress-free polar phase. This phase takes its lowest orientation on that plane in r²SCAN+rVV10, while the polar one that it's set against isn't turned. The other methods mostly keep that orientation, which needn't be their lowest. The nearest checks against measurements follow, for r²SCAN+rVV10. The tetragonal phase's energy over the monoclinic's at 0 K, against the heats of that change in hot HfO2 and ZrO2: 28% too high on 2 values (mark 30%); the change is 98% off. This missed our marks. Whether the dopants with which one lab found a high remanent polarisation (Y, La, Sr, Ba, Nd, Sm and Er) favour polar over monoclinic HfO2, at 6.25%, more than those with a low one (Al, Ga, In, Mg, Co and Ni): 42 of 42 pairs go the right way. This met our marks. The order within either group wasn't tested. Which way HfO2's phases move with more Y, Sr, Ba, Mg or Ce, against experiment: 5 of 6 go the right way. This met our marks. The wrong one is Mg's."], "members": [{"member": "-3%", "r²SCAN+rVV10": -61.2, "r²SCAN": -58.9, "PBEsol": -58.4, "LDA": -61.5, "HSE06": -63.2}, {"member": "-2%", "r²SCAN+rVV10": -22.7, "r²SCAN": -21.7, "PBEsol": -22.2, "LDA": -23.4, "HSE06": -26.4}, {"member": "-1%", "r²SCAN+rVV10": 0.0, "r²SCAN": 0.0, "PBEsol": 0.0, "LDA": 0.0, "HSE06": 0.0}, {"member": "0%", "r²SCAN+rVV10": 0.0, "r²SCAN": 0.0, "PBEsol": 0.0, "LDA": 0.0, "HSE06": 0.0}, {"member": "1%", "r²SCAN+rVV10": -5.7, "r²SCAN": -5.4, "PBEsol": -5.2, "LDA": -5.4, "HSE06": -4.1}, {"member": "2%", "r²SCAN+rVV10": -16.1, "r²SCAN": -15.5, "PBEsol": -14.7, "LDA": -14.9, "HSE06": -14.0}, {"member": "3%", "note": "The polar phase isn't kept in r²SCAN.", "r²SCAN+rVV10": -27.0, "PBEsol": -24.7, "LDA": -25.7, "HSE06": -24.6}], "agreement": {"margin": 2.0, "all methods": {"on_each_member's_sign": {"agree": 5, "disagree": 0, "too_close_to_tell": 2}, "on_each_pair's_order": {"agree": 19, "disagree": 0, "too_close_to_tell": 2}}, "PBEsol against r²SCAN+rVV10": {"on_each_member's_sign": {"agree": 5, "disagree": 0, "too_close_to_tell": 2}, "on_each_pair's_order": {"agree": 20, "disagree": 0, "too_close_to_tell": 1}, "mean_difference": 1.07, "mean_absolute_difference_as_percent_of_the_mean_size": 5.7, "mean_absolute_difference_in_changes_between_members_as_percent_of_their_mean_size": 5.5}, "LDA against r²SCAN+rVV10": {"on_each_member's_sign": {"agree": 5, "disagree": 0, "too_close_to_tell": 2}, "on_each_pair's_order": {"agree": 20, "disagree": 0, "too_close_to_tell": 1}, "mean_difference": 0.257, "mean_absolute_difference_as_percent_of_the_mean_size": 2.9, "mean_absolute_difference_in_changes_between_members_as_percent_of_their_mean_size": 3.7}, "HSE06 against r²SCAN+rVV10": {"on_each_member's_sign": {"agree": 5, "disagree": 0, "too_close_to_tell": 2}, "on_each_pair's_order": {"agree": 19, "disagree": 0, "too_close_to_tell": 2}, "mean_difference": 0.0571, "mean_absolute_difference_as_percent_of_the_mean_size": 8.9, "mean_absolute_difference_in_changes_between_members_as_percent_of_their_mean_size": 11.0}, "r²SCAN against r²SCAN+rVV10": {"on_each_member's_sign": {"agree": 4, "disagree": 0, "too_close_to_tell": 2}, "on_each_pair's_order": {"agree": 14, "disagree": 0, "too_close_to_tell": 1}, "mean_difference": 0.7, "mean_absolute_difference_as_percent_of_the_mean_size": 4.0, "mean_absolute_difference_in_changes_between_members_as_percent_of_their_mean_size": 3.8}}}, {"quantity": "the polar phase's gap, in eV", "methods_and_checks": ["DFT, from structures that the learned potential PET-MAD proposed. Each semilocal functional has its own relaxations, and any other method is a single point on those of r²SCAN+rVV10. A film is a bulk cell, strained from its own composition's stress-free polar phase. The gap counts a defect's level. The nearest checks against measurements follow. The HSE06 gap, against a film of Hf0.5Zr0.5O2: 6% too high on 1 value (mark 10%). This met our marks."], "members": [{"member": "-3%", "r²SCAN+rVV10": 4.36, "r²SCAN": 4.38, "PBEsol": 3.83, "LDA": 3.81, "HSE06": 5.47}, {"member": "-2%", "r²SCAN+rVV10": 4.39, "r²SCAN": 4.4, "PBEsol": 3.85, "LDA": 3.85, "HSE06": 5.48}, {"member": "-1%", "r²SCAN+rVV10": 4.37, "r²SCAN": 4.38, "PBEsol": 3.84, "LDA": 3.84, "HSE06": 5.46}, {"member": "0%", "r²SCAN+rVV10": 4.32, "r²SCAN": 4.33, "PBEsol": 3.79, "LDA": 3.8, "HSE06": 5.41}, {"member": "1%", "r²SCAN+rVV10": 4.24, "r²SCAN": 4.26, "PBEsol": 3.73, "LDA": 3.73, "HSE06": 5.32}, {"member": "2%", "r²SCAN+rVV10": 4.11, "r²SCAN": 4.16, "PBEsol": 3.62, "LDA": 3.58, "HSE06": 5.19}, {"member": "3%", "note": "The polar phase isn't kept in r²SCAN.", "r²SCAN+rVV10": 4.03, "PBEsol": 3.55, "LDA": 3.45, "HSE06": 5.11}], "agreement": {"margin": 0.03, "all methods": {"on_each_member's_sign": {"agree": 7, "disagree": 0}, "on_each_pair's_order": {"agree": 17, "disagree": 0, "too_close_to_tell": 4}}, "PBEsol against r²SCAN+rVV10": {"on_each_member's_sign": {"agree": 7, "disagree": 0}, "on_each_pair's_order": {"agree": 18, "disagree": 0, "too_close_to_tell": 3}, "mean_difference": -0.516, "mean_absolute_difference_as_percent_of_the_mean_size": 12.1, "mean_absolute_difference_in_changes_between_members_as_percent_of_their_mean_size": 16.3}, "LDA against r²SCAN+rVV10": {"on_each_member's_sign": {"agree": 7, "disagree": 0}, "on_each_pair's_order": {"agree": 17, "disagree": 0, "too_close_to_tell": 4}, "mean_difference": -0.537, "mean_absolute_difference_as_percent_of_the_mean_size": 12.6, "mean_absolute_difference_in_changes_between_members_as_percent_of_their_mean_size": 16.3}, "HSE06 against r²SCAN+rVV10": {"on_each_member's_sign": {"agree": 7, "disagree": 0}, "on_each_pair's_order": {"agree": 18, "disagree": 0, "too_close_to_tell": 3}, "mean_difference": 1.09, "mean_absolute_difference_as_percent_of_the_mean_size": 25.6, "mean_absolute_difference_in_changes_between_members_as_percent_of_their_mean_size": 7.0}, "r²SCAN against r²SCAN+rVV10": {"on_each_member's_sign": {"agree": 6, "disagree": 0}, "on_each_pair's_order": {"agree": 12, "disagree": 0, "too_close_to_tell": 3}, "mean_difference": 0.02, "mean_absolute_difference_as_percent_of_the_mean_size": 0.5, "mean_absolute_difference_in_changes_between_members_as_percent_of_their_mean_size": 13.1}}}, {"quantity": "the barrier to uniform reversal by the tetragonal structure, in meV per formula unit", "methods_and_checks": ["DFT, from structures that the learned potential PET-MAD proposed. Each semilocal functional has its own relaxations, and any other method is a single point on those of r²SCAN+rVV10. A film is a bulk cell, strained from its own composition's stress-free polar phase. A barrier is its top over the starting state, so it leaves out the larger climb from any lower structure on the way. Barriers have no measured values. The nearest checks against measurements follow, for r²SCAN+rVV10. The steepest slope of a uniform reversal's energy against its polarisation, on the route where it's least, against the coercive fields along c of (111) HfO2 films with Ce, Y or Zr: 7.7 times as large on 5 values (mark 50%). This missed our marks. Films switch by nuclei and moving walls."], "members": [{"member": "-3%", "note": "No value, as the reversed state distorted past our own limits for counting it as that phase, or changed its variant."}, {"member": "-2%", "note": "No value, as the reversed state distorted past our own limits for counting it as that phase, or changed its variant."}, {"member": "-1%", "note": "Its own record lists a doubt. In LDA, the reversed state of the route by the tetragonal structure distorted past our own limits for counting it as that phase, or changed its variant.", "r²SCAN+rVV10": 66.9, "r²SCAN": 65.6, "PBEsol": 61.6, "HSE06": 60.5}, {"member": "0%", "r²SCAN+rVV10": 69.1, "r²SCAN": 65.8, "PBEsol": 64.1, "LDA": 64.1, "HSE06": 61.5}, {"member": "1%", "note": "Its own record lists a doubt. In r²SCAN the band by the tetragonal structure settled on another way than in r²SCAN+rVV10, so its top (49.9 meV per formula unit) isn't counted as this route's barrier. In PBEsol the band by the tetragonal structure settled on another way than in r²SCAN+rVV10, so its top (51.4 meV per formula unit) isn't counted as this route's barrier.", "r²SCAN+rVV10": 58.2, "LDA": 58.2, "HSE06": 51.4}, {"member": "2%", "note": "Its own record lists a doubt. In r²SCAN, the reversed state of the route by the tetragonal structure relaxed to a structure nearer to the monoclinic phase.", "r²SCAN+rVV10": 51.4, "PBEsol": 46.0, "LDA": 54.2, "HSE06": 40.9}, {"member": "3%", "note": "No value, as the reversed state relaxed to a structure nearer to the monoclinic phase."}], "agreement": {"margin": 2.0, "all methods": {"on_each_member's_sign": {"agree": 4, "disagree": 0}, "on_each_pair's_order": {"agree": 5, "disagree": 0, "too_close_to_tell": 1}}, "HSE06 against r²SCAN+rVV10": {"on_each_member's_sign": {"agree": 4, "disagree": 0}, "on_each_pair's_order": {"agree": 5, "disagree": 0, "too_close_to_tell": 1}, "mean_difference": -7.83, "mean_absolute_difference_as_percent_of_the_mean_size": 12.7, "mean_absolute_difference_in_changes_between_members_as_percent_of_their_mean_size": 21.2}, "PBEsol against r²SCAN+rVV10": {"on_each_member's_sign": {"agree": 3, "disagree": 0}, "on_each_pair's_order": {"agree": 3, "disagree": 0}, "mean_difference": -5.23, "mean_absolute_difference_as_percent_of_the_mean_size": 8.4, "mean_absolute_difference_in_changes_between_members_as_percent_of_their_mean_size": 2.3}, "LDA against r²SCAN+rVV10": {"on_each_member's_sign": {"agree": 3, "disagree": 0}, "on_each_pair's_order": {"agree": 3, "disagree": 0}, "mean_difference": -0.733, "mean_absolute_difference_as_percent_of_the_mean_size": 4.4, "mean_absolute_difference_in_changes_between_members_as_percent_of_their_mean_size": 44.1}, "r²SCAN against r²SCAN+rVV10": {"on_each_member's_sign": {"agree": 2, "disagree": 0}, "on_each_pair's_order": {"agree": 0, "disagree": 0, "too_close_to_tell": 1}, "mean_difference": -2.3, "mean_absolute_difference_as_percent_of_the_mean_size": 3.4, "mean_absolute_difference_in_changes_between_members_as_percent_of_their_mean_size": 90.9}}}, {"quantity": "the barrier to uniform reversal across the cation planes, in meV per formula unit", "methods_and_checks": ["DFT, from structures that the learned potential PET-MAD proposed. Each semilocal functional has its own relaxations, and any other method is a single point on those of r²SCAN+rVV10. A film is a bulk cell, strained from its own composition's stress-free polar phase. A barrier is its top over the starting state, so it leaves out the larger climb from any lower structure on the way. Barriers have no measured values. The nearest checks against measurements follow, for r²SCAN+rVV10. The steepest slope of a uniform reversal's energy against its polarisation, on the route where it's least, against the coercive fields along c of (111) HfO2 films with Ce, Y or Zr: 7.7 times as large on 5 values (mark 50%). This missed our marks. Films switch by nuclei and moving walls."], "members": [{"member": "-3%", "r²SCAN+rVV10": 105.4, "r²SCAN": 113.1, "PBEsol": 105.3, "LDA": 106.6, "HSE06": 122.5}, {"member": "-2%", "r²SCAN+rVV10": 124.4, "r²SCAN": 133.8, "PBEsol": 123.9, "LDA": 123.4, "HSE06": 144.9}, {"member": "-1%", "r²SCAN+rVV10": 139.0, "r²SCAN": 149.2, "PBEsol": 139.3, "LDA": 136.7, "HSE06": 163.2}, {"member": "0%", "r²SCAN+rVV10": 145.6, "r²SCAN": 156.8, "PBEsol": 147.0, "LDA": 144.2, "HSE06": 174.2}, {"member": "1%", "r²SCAN+rVV10": 147.4, "r²SCAN": 161.8, "PBEsol": 149.4, "LDA": 143.1, "HSE06": 179.3}, {"member": "2%", "r²SCAN+rVV10": 150.2, "r²SCAN": 168.4, "PBEsol": 151.1, "LDA": 140.2, "HSE06": 186.0}, {"member": "3%", "note": "The polar phase isn't kept in r²SCAN.", "r²SCAN+rVV10": 156.7, "PBEsol": 156.3, "LDA": 139.1, "HSE06": 198.2}], "agreement": {"margin": 2.0, "all methods": {"on_each_member's_sign": {"agree": 7, "disagree": 0}, "on_each_pair's_order": {"agree": 15, "disagree": 4, "too_close_to_tell": 2}}, "PBEsol against r²SCAN+rVV10": {"on_each_member's_sign": {"agree": 7, "disagree": 0}, "on_each_pair's_order": {"agree": 19, "disagree": 0, "too_close_to_tell": 2}, "mean_difference": 0.514, "mean_absolute_difference_as_percent_of_the_mean_size": 0.6, "mean_absolute_difference_in_changes_between_members_as_percent_of_their_mean_size": 5.7}, "LDA against r²SCAN+rVV10": {"on_each_member's_sign": {"agree": 7, "disagree": 0}, "on_each_pair's_order": {"agree": 15, "disagree": 4, "too_close_to_tell": 2}, "mean_difference": -5.06, "mean_absolute_difference_as_percent_of_the_mean_size": 3.9, "mean_absolute_difference_in_changes_between_members_as_percent_of_their_mean_size": 36.1}, "HSE06 against r²SCAN+rVV10": {"on_each_member's_sign": {"agree": 7, "disagree": 0}, "on_each_pair's_order": {"agree": 20, "disagree": 0, "too_close_to_tell": 1}, "mean_difference": 28.5, "mean_absolute_difference_as_percent_of_the_mean_size": 20.6, "mean_absolute_difference_in_changes_between_members_as_percent_of_their_mean_size": 52.1}, "r²SCAN against r²SCAN+rVV10": {"on_each_member's_sign": {"agree": 6, "disagree": 0}, "on_each_pair's_order": {"agree": 14, "disagree": 0, "too_close_to_tell": 1}, "mean_difference": 11.9, "mean_absolute_difference_as_percent_of_the_mean_size": 8.8, "mean_absolute_difference_in_changes_between_members_as_percent_of_their_mean_size": 22.9}}}, {"quantity": "the barrier on the lowest free path found, in meV per formula unit", "methods_and_checks": ["DFT, from structures that the learned potential PET-MAD proposed. Each semilocal functional has its own relaxations, and any other method is a single point on those of r²SCAN+rVV10. A film is a bulk cell, strained from its own composition's stress-free polar phase. A barrier is its top over the starting state, so it leaves out the larger climb from any lower structure on the way. On a free path the rows of atoms needn't reverse in step, so its barrier depends on the cell's size. The main method is r²SCAN+rVV10. The other methods have only the saddle that is highest in the main one. Barriers have no measured values. The nearest checks against measurements follow, for r²SCAN+rVV10. The steepest slope of a uniform reversal's energy against its polarisation, on the route where it's least, against the coercive fields along c of (111) HfO2 films with Ce, Y or Zr: 7.7 times as large on 5 values (mark 50%). This missed our marks. Films switch by nuclei and moving walls."], "members": [{"member": "-3%", "note": "Not every route had a reversed state to search towards. Its own record lists a doubt. In PET-MAD the free path passes through a structure 37 meV per formula unit below both polar states. The barrier that is given counts from the start, and the climb out of that structure is larger.", "r²SCAN+rVV10": 23.5, "r²SCAN": 24.2, "PBEsol": 23.4, "LDA": 25.4, "HSE06": 27.0}, {"member": "-2%", "note": "Not every route had a reversed state to search towards.", "r²SCAN+rVV10": 29.5, "r²SCAN": 29.7, "PBEsol": 28.1, "LDA": 30.7, "HSE06": 31.6}, {"member": "-1%", "r²SCAN+rVV10": 32.6, "r²SCAN": 33.1, "LDA": 33.0, "HSE06": 35.0}, {"member": "0%", "note": "Its own record lists a doubt. In PET-MAD the free path passes through a structure 30 meV per formula unit below both polar states. The barrier that is given counts from the start, and the climb out of that structure is larger.", "r²SCAN+rVV10": 29.4, "r²SCAN": 26.0, "PBEsol": 22.4, "LDA": 28.4, "HSE06": 25.7}, {"member": "1%", "note": "Its own record lists a doubt. In PET-MAD the free path passes through a structure 33 meV per formula unit below both polar states. The barrier that is given counts from the start, and the climb out of that structure is larger.", "r²SCAN+rVV10": 29.8, "r²SCAN": 29.7, "PBEsol": 27.2, "LDA": 30.0}, {"member": "2%", "note": "Its rows are in step at its top. Its own record lists a doubt. In PET-MAD the free path passes through a structure 45 meV per formula unit below both polar states. The barrier that is given counts from the start, and the climb out of that structure is larger. The structure found as the free path's top lies no higher than an end of its path in HSE06 (12.6 meV per formula unit), so it's no top there, and isn't given as a barrier.", "r²SCAN+rVV10": 21.1, "r²SCAN": 15.4, "PBEsol": 17.8, "LDA": 25.5}, {"member": "3%", "note": "The polar phase isn't kept in r²SCAN. Not every route had a reversed state to search towards.", "r²SCAN+rVV10": 38.1, "PBEsol": 34.5, "LDA": 32.0, "HSE06": 45.5}]}, {"quantity": "the polarisation that reverses by the tetragonal structure, in μC/cm²", "methods_and_checks": ["DFT, from structures that the learned potential PET-MAD proposed. Each semilocal functional has its own relaxations, and any other method is a single point on those of r²SCAN+rVV10. A film is a bulk cell, strained from its own composition's stress-free polar phase. The nearest checks against measurements follow, for r²SCAN+rVV10. The polarisation by the tetragonal route, against spontaneous ones inferred from Y-doped HfO2 films: 12% off on 3 values (mark 20%). This met our marks. That polarisation, against √3 times the remanent one of (111) HfO2 films with Ce, Y or Zr: 2.1 times as large on 5 values (mark 20%); the changes are 46% off; 2 of 2 go the right way. This missed our marks. A remanent value counts only the part of a film that is polar and switches."], "members": [{"member": "-3%", "note": "No value, as the reversed state distorted past our own limits for counting it as that phase, or changed its variant."}, {"member": "-2%", "note": "No value, as the reversed state distorted past our own limits for counting it as that phase, or changed its variant."}, {"member": "-1%", "note": "Its own record lists a doubt. In LDA, the reversed state of the route by the tetragonal structure distorted past our own limits for counting it as that phase, or changed its variant.", "r²SCAN+rVV10": 49.6, "r²SCAN": 48.4, "PBEsol": 50.6}, {"member": "0%", "r²SCAN+rVV10": 47.0, "r²SCAN": 45.4, "PBEsol": 47.9, "LDA": 49.5}, {"member": "1%", "r²SCAN+rVV10": 44.1, "r²SCAN": 41.9, "PBEsol": 45.3, "LDA": 47.5}, {"member": "2%", "note": "Its own record lists a doubt. In r²SCAN, the reversed state of the route by the tetragonal structure relaxed to a structure nearer to the monoclinic phase.", "r²SCAN+rVV10": 40.2, "PBEsol": 41.5, "LDA": 45.1}, {"member": "3%", "note": "No value, as the reversed state relaxed to a structure nearer to the monoclinic phase."}], "agreement": {"margin": 0.3, "all methods": {"on_each_member's_sign": {"agree": 4, "disagree": 0}, "on_each_pair's_order": {"agree": 6, "disagree": 0}}, "PBEsol against r²SCAN+rVV10": {"on_each_member's_sign": {"agree": 4, "disagree": 0}, "on_each_pair's_order": {"agree": 6, "disagree": 0}, "mean_difference": 1.1, "mean_absolute_difference_as_percent_of_the_mean_size": 2.4, "mean_absolute_difference_in_changes_between_members_as_percent_of_their_mean_size": 4.5}, "r²SCAN against r²SCAN+rVV10": {"on_each_member's_sign": {"agree": 3, "disagree": 0}, "on_each_pair's_order": {"agree": 3, "disagree": 0}, "mean_difference": -1.67, "mean_absolute_difference_as_percent_of_the_mean_size": 3.6, "mean_absolute_difference_in_changes_between_members_as_percent_of_their_mean_size": 18.2}, "LDA against r²SCAN+rVV10": {"on_each_member's_sign": {"agree": 3, "disagree": 0}, "on_each_pair's_order": {"agree": 3, "disagree": 0}, "mean_difference": 3.6, "mean_absolute_difference_as_percent_of_the_mean_size": 8.2, "mean_absolute_difference_in_changes_between_members_as_percent_of_their_mean_size": 35.3}}}, {"quantity": "the polarisation that reverses across the cation planes, in μC/cm²", "methods_and_checks": ["DFT, from structures that the learned potential PET-MAD proposed. Each semilocal functional has its own relaxations, and any other method is a single point on those of r²SCAN+rVV10. A film is a bulk cell, strained from its own composition's stress-free polar phase. The nearest checks against measurements follow, for r²SCAN+rVV10. The polarisation by the tetragonal route, against spontaneous ones inferred from Y-doped HfO2 films: 12% off on 3 values (mark 20%). This met our marks. That polarisation, against √3 times the remanent one of (111) HfO2 films with Ce, Y or Zr: 2.1 times as large on 5 values (mark 20%); the changes are 46% off; 2 of 2 go the right way. This missed our marks. A remanent value counts only the part of a film that is polar and switches."], "members": [{"member": "-3%", "r²SCAN+rVV10": 61.2, "r²SCAN": 62.3, "PBEsol": 61.8, "LDA": 62.8}, {"member": "-2%", "r²SCAN": 63.2, "PBEsol": 62.5, "LDA": 63.2}, {"member": "-1%", "r²SCAN+rVV10": 62.9, "r²SCAN": 64.2, "PBEsol": 63.2, "LDA": 63.4}, {"member": "0%", "r²SCAN+rVV10": 64.0, "r²SCAN": 65.4, "PBEsol": 64.1, "LDA": 63.8}, {"member": "1%", "r²SCAN+rVV10": 65.5, "r²SCAN": 67.3, "PBEsol": 65.3, "LDA": 64.5}, {"member": "2%", "r²SCAN+rVV10": 67.7, "r²SCAN": 70.1, "PBEsol": 67.4, "LDA": 65.5}, {"member": "3%", "note": "The polar phase isn't kept in r²SCAN.", "r²SCAN+rVV10": 71.5, "PBEsol": 71.1, "LDA": 67.7}]}]}